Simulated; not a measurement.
{"formula": "Ti6MnRh5", "space_group": "Cmmm", "property": "magnetocrystalline anisotropy and orbital moments", "method": {"name": "r²SCAN with spin–orbit coupling, in the projected form, by second variation, summed by tetrahedra", "program": "dft", "known_error": "On 20 ferromagnetic metals in our tests, given their measured structures and orders, it had the measured easy direction for 16 and the anisotropy constant within a factor of two for 10, but another order can reverse its sign. r²SCAN has no unique form for spins that can tilt. On 60 random magnets with small cells, in the DFT code but with smearing, older PAW data and coarser k-meshes, the spin–orbit part in its multicollinear form, which we trust less, differed from the projected form's by a median of 21%, and had the other sign for 6. In the projected form, second variation came within 10% of self-consistent runs for 56 of the 58 of those that had both."}, "notes": ["The anisotropy is for 0 K, and includes the dipolar energy. We haven't tested the orbital moments against measurements.", "An element's sites are numbered as they come in the structure."], "caution": "The crystal's structure or ground state is in some doubt; see the notes after the results.", "values": {"anisotropy_constant_MJ_per_m3": 0.0008, "anisotropy_energy_meV_per_magnetic_atom": 0.0009, "easy_axis": "a", "hard_axis": "c", "direction_is_clear_of_the_k_point_error": false, "orbital_moments_μB": {"spins along a": {"Ti1": -0.001, "Ti2": -0.002, "Rh1": 0.013, "Rh2": 0.004}, "spins along b": {"Ti1": -0.004, "Ti2": -0.001, "Rh1": 0.012, "Rh2": 0.004}}}, "structure": {"cell": {"a": 4.257, "b": 12.779, "c": 6.368}, "sites": [["Ti", "4k", 0, 0, 0.2396], ["Ti", "8n", 0, 0.3371, 0.2461], ["Mn", "2b", 0.5, 0, 0], ["Rh", "2c", 0.5, 0, 0.5], ["Rh", "4i", 0, 0.1679, 0], ["Rh", "4j", 0, 0.1668, 0.5]], "relaxed_in": "r²SCAN", "starting_structure": "a calculated one from the Alexandria database"}, "ground_state": {"method": "r²SCAN", "program": "dft", "energy_above_hull_meV_per_atom": 38, "magnetic_order": "ferromagnetic", "kind_of_order_is_decided_in_this_method": false}, "notes_on_the_results": {"notes": ["Spin–orbit coupling is added to the collinear state by second variation. In r²SCAN the spin moments within atomic spheres are Ti1 −0.11, Ti2 −0.07, Mn 0.70, Rh1 0.16, Rh2 0.07 μB.", "The easiest direction comes out as a. Spins along b cost 0.0009 meV per magnetic atom more, and along c, the hardest, 0.0095. The barrier between the first two is K = 0.0008 MJ/m³, to within about 0.0117 from the k-points and how they are summed. K is too near its error, so which direction is easier isn't settled.", "In meV per magnetic atom, the energy along b less that along a is made of +0.0045 from spin–orbit coupling in second variation with smearing, −0.0033 from removing the smearing and −0.0003 from the dipolar fields between the atoms (without a sample's shape). Half the change in each element's spin–orbit energy is Ti −0.0001, Mn +0.0021, Rh +0.0025. That splits what two elements cause together equally between them, and would add up to the first part if second order were exact. The shares leave out what removing the smearing adds, so they are at best a rough guide to which element causes the anisotropy.", "Orbital moments are means over a site's atoms, projected on orthogonalised (Löwdin) atomic orbitals, in second variation, and positive where parallel to the atom's spin.", "The dipolar part is summed over the spin density of the run without spin–orbit coupling. It leaves out each atom's field on itself, taking an atom to be all the points that lie nearest to it.", "In its projected form, r²SCAN sees the spin density only along the direction that is being tested, so a tilt of the spins away from that direction has no exchange field.", "The moments in this calculation differ from the ground state's by up to 0.10 μB, so it may be in another electronic state, with another anisotropy.", "By the DFT code's own check, second variation's spin–orbit part may be off even in sign, through terms of higher order in the coupling or too coarse a k-mesh.", "The finest k-mesh has 2,400 points. The directions' energies are summed on it by tetrahedra, which have no smearing but converge more slowly with the k-mesh. The density, the spin and orbital moments and the elements' shares have a Gaussian smearing of 0.1 eV. The PAW data and the cutoff, of 528 eV, are the defaults of the DFT code.", "The remaining notes are on the crystal's structure and ground state.", "The magnetic order is undecided, since the lowest states are too close to rank with confidence. DFT often gives a metal weak moments that the real one lacks, so this one's may not be real."]}, "run_times": {"this_property": ["r²SCAN single point (12 atoms, 300 k-points, spin-polarised): 54 s on 8 vCPUs (Intel Xeon).", "NumPy and SciPy, dipolar sum over the spin density: 7 s on 8 vCPUs (Intel Xeon).", "r²SCAN single point with force-theorem magnetic anisotropy, continued from the converged state (12 atoms, 300 k-points, 2,400-point k-mesh for the non-self-consistent bands, spin-polarised): 8.0 min on 8 vCPUs (Intel Xeon).", "Together these used 72 vCPU-minutes."]}}